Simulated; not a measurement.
{"what": "The passage of one Mo atom through graphene with a 21.8° tilt boundary of pentagons and heptagons.", "series": ["Metals through graphene with a 21.8° tilt boundary of pentagons and heptagons (the metal changes)", "Mo through openings in graphene (the opening changes)"], "method": "Plane-wave PAW DFT in our DFT code, with a smooth cutoff about 450 eV, Gaussian smearing of 0.05 eV, a dipole correction and a search for lower electronic states at each minimum and top. Structures, and every value that names no other method, are from r²SCAN+rVV10 on a shifted 2×2 k-mesh, at its own lattice constant. The values of HSE06+rVV10, rev-vdW-DF2, RPBE are single points at those structures, and not their own minima or saddles. HSE06's rVV10 has our DFT code's own fitted damping. RPBE has no dispersion. Each value under energies includes the change that r²SCAN+rVV10 gave on a shifted 4×4 k-mesh. The periodic cell is neutral, with one guest, and the sheet free-standing, with no substrate, metal film or field. Energies are static, with no zero-point or thermal terms, and with collinear spin and no spin–orbit coupling.", "search": "The learned potential PET-MAD-S 1.6 proposed the structures: it dropped the atom on up to ten spots of each face (or of one, where they're alike) and put it at 16 random places in the sheet, all within 2.3 Å of the defect's middle, and relaxed 15 ways through, of which 1 had its minima relaxed in DFT. The minima and tops given here were then relaxed in r²SCAN+rVV10, with every atom free and the cell fixed, the tops by a climbing elastic band. The atom was also dropped into the widest channel in r²SCAN+rVV10 itself. The path is the lowest over all those hops, which may be joined through copies by symmetry. Hops that looked far lower than the highest weren't climbed. No path was tried on which the atom stays behind in place of one of the sheet's, so a lower route may exist. The landings and the path were chosen on the coarser k-mesh. In choosing the deepest minimum, one more within 0.15 eV of the lowest was also compared on the finer one.", "lab_check": "The barriers are unchecked, as we found no measured one for a metal's passage through a known opening. Against related measurements, mostly on supported sheets or bulk crystals, r²SCAN+rVV10 missed two of our marks. Taking a top under the free atom's energy plus 0.3 eV as passable, it gave 4 of 5 reported outcomes (3 of them inferred with DFT's help), but not the only one that was blocked, Au at bilayer silica. For K on graphene it gave a binding 46% (0.46 eV) stronger, and a height just over 7% lower, than those on graphite, against marks of 25% and 7%. It met our marks on 6 bond lengths in graphene's holes (1.2% off on average; 4 are EXAFS fits of N-doped carbon powders) and on adatoms' sites and magnetism (5 of 6 right, but not Co's site).", "known_errors": "The search can miss a lower path or minimum. A second one, with other random starts and twice the effort, moved 5 of 58 random cases' barriers by over 0.1 eV: one down by 0.4 eV (53%), and four up by 8 to 14%. Another learned potential led DFT to a barrier over 0.1 eV lower in 2 of 27 (by 4 to 5%), and to such a deeper minimum in 1 of 28 (by 7% of its binding). Cells about twice as large moved 10 barriers by 0.05 eV on average (1.5% of their mean, but 45% of the smallest), and their binding energies by up to 7%, though the cases that depend most on the k-mesh weren't among them. In 4 cases VASP, on the same structures, differed by up to 0.02 eV in the barrier (at most 8%) and up to 0.13 eV in the binding energy (29% of that one).", "definitions": "A minimum counts if the guest has pulled none of the sheet's atoms from its place and lies within 3.1 Å of the defect's axis, or else only where no other was found. A landing is the lowest such one that an atom dropped from that side relaxed into, which can lie within the sheet, or at which the proposed paths stopped at over 0.5 Å from the middle on that side, if the way from there has the same top. A barrier is the path's top over that landing, so it leaves out the energy to get away again afterwards. The binding energy is the free atom's and the empty sheet's, less that of the deepest minimum that counts, which needn't lie on the path. A height is over the sheet's middle plane, as that lies about the atom. The solid metal is bcc Mo.", "empty_sheet": {"cell": "C96", "unstrained_lattice_constant_A": 2.455, "faces_are_alike": true, "widest_straight_channel_radius_to_the_nuclei_A": 1.54, "buckling_A": 0.11, "cell_moment_muB": {"r²SCAN+rVV10": 0.0, "HSE06+rVV10": 0.0, "rev-vdW-DF2": 0.0, "RPBE": 0.0}, "work_function_of_the_upper_face_eV": 4.41, "about": "The cell holds two opposed boundaries, 9.7 Å apart, and its sides were relaxed before the guest came."}, "free_atom_moment_muB": {"r²SCAN+rVV10": 6.0, "HSE06+rVV10": 6.0, "rev-vdW-DF2": 6.0, "RPBE": 6.0}, "outcome": "In r²SCAN+rVV10 the cell's moment is 5 μB at the upper landing and 1 at the top, so the barrier assumes that the spin changes freely on the way.", "energies": {"barrier_from_above_eV": {"r²SCAN+rVV10": 4.69, "HSE06+rVV10": 5.22, "rev-vdW-DF2": 3.73, "RPBE": 3.66}, "binding_energy_eV": {"r²SCAN+rVV10": 0.64, "HSE06+rVV10": 0.69, "rev-vdW-DF2": 0.82, "RPBE": 0.18}, "top_over_the_free_atom_eV": {"r²SCAN+rVV10": 4.05, "HSE06+rVV10": 4.53, "rev-vdW-DF2": 2.91, "RPBE": 3.48}, "deepest_minimum_over_the_solid_metal_eV": {"r²SCAN+rVV10": 5.36}, "top_over_the_solid_metal_eV": {"r²SCAN+rVV10": 10.04}, "deepest_minimum_over_an_adatom_on_the_perfect_sheet_eV": {"r²SCAN+rVV10": -0.34, "HSE06+rVV10": -0.42, "rev-vdW-DF2": -0.47, "RPBE": -0.36}, "top_over_an_adatom_on_the_perfect_sheet_eV": {"r²SCAN+rVV10": 4.35, "HSE06+rVV10": 4.8, "rev-vdW-DF2": 3.26, "RPBE": 3.31}}, "agreement": {"barrier_from_above": "The 4 functionals span 1.56 eV (33% of r²SCAN+rVV10's value), and agree on the sign.", "binding_energy": "The 4 functionals span 0.64 eV (100% of r²SCAN+rVV10's value), and agree on the sign.", "top_over_the_free_atom": "The 4 functionals span 1.62 eV (40% of r²SCAN+rVV10's value), and agree on the sign."}, "rates": {"about": "log₁₀ of the passages a second of an atom at the upper landing, by Arrhenius's law with an assumed, and not calculated, attempt frequency of 10¹³ per second. It leaves out getting away on the far side, and the atom's leaving by easier ways.", "at_100_C": {"r²SCAN+rVV10": -50.3, "HSE06+rVV10": -57.5, "rev-vdW-DF2": -37.4, "RPBE": -36.4, "spread_in_decades": 21.1}, "at_400_C": {"r²SCAN+rVV10": -22.1, "HSE06+rVV10": -26.1, "rev-vdW-DF2": -14.9, "RPBE": -14.4, "spread_in_decades": 11.7}}, "landing_from_above": {"height_A": 2.25, "nearest_neighbours_A": {"C": [2.28, 2.47]}, "guest_hirshfeld_moment_muB": 4.69, "guest_bader_charge_e": 0.55, "largest_move_of_a_sheet_atom_A": 0.14, "cell_moment_muB": {"r²SCAN+rVV10": 5.01, "HSE06+rVV10": 4.74, "rev-vdW-DF2": 4.83, "RPBE": 4.8}, "about_the_moments": "On so coarse a k-mesh a hybrid can give a sheet with little or no gap a false moment.", "work_function_of_the_upper_face_eV": 4.07}, "top_of_the_path": {"height_A": -0.41, "nearest_neighbours_A": {"C": [1.91, 1.92, 2.02, 2.02, 2.24, 2.31, 2.34]}, "guest_hirshfeld_moment_muB": 1.06, "guest_bader_charge_e": 1.58, "sheet_bonds_opened": ["C–C from 1.44 to 2.58 Å", "C–C from 1.49 to 2.77 Å"], "largest_move_of_a_sheet_atom_A": 2.09, "cell_moment_muB": {"r²SCAN+rVV10": 1.0, "HSE06+rVV10": 1.0, "rev-vdW-DF2": 1.0, "RPBE": 1.0}, "work_function_of_the_upper_face_eV": 4.39, "energy_of_bending_the_sheet_alone_eV": 11.02}, "path": {"about": "From above to below, in r²SCAN+rVV10, without the finer mesh. Energies count from the landing from above, and the images' include the smearing's entropy.", "steps": [{"minimum_eV": 0.0, "height_A": 2.25, "nearest_neighbours_A": {"C": [2.28, 2.47]}}, {"hop": "not climbed, as it looked far lower than the highest"}, {"minimum_eV": 2.11, "height_A": 1.27, "nearest_neighbours_A": {"C": [2.0, 2.03, 2.04, 2.14]}}, {"hop": "climbed", "top_eV": 4.64, "images_height_A": [1.27, 1.52, 1.58, 1.53, 1.51, 1.47, 0.8, -0.41, -1.27], "images_eV": [2.12, 1.62, 0.56, 0.44, 0.41, 0.76, 3.07, 4.65, 2.12], "images_cell_moment_muB": [2.0, 0.0, 0.0, 0.0, 0.0, 0.0, 0.0, 1.0, 2.0], "its_dips_relaxed": [{"minimum_eV": 0.0, "height_A": 2.26, "nearest_neighbours_A": {"C": [2.28, 2.47]}}]}, {"minimum_eV": 2.11, "height_A": -1.27, "nearest_neighbours_A": {"C": [2.0, 2.03, 2.04, 2.14]}}, {"hop": "not climbed, as it looked far lower than the highest"}, {"minimum_eV": 0.0, "height_A": -2.25, "nearest_neighbours_A": {"C": [2.28, 2.47]}}], "crosses_this_far_from_the_axis_A": 0.2}, "structures": {"about": "Cartesian positions in Å, from r²SCAN+rVV10, of the guest and of 24 of the sheet's atoms about its way.", "cell": [[13.051, 0.0, 0.0], [0.0, 19.346, 0.0], [0.0, 0.0, 14.0]], "empty": ["C -3.27 2.38 0.04", "C -2.78 1.10 0.05", "C -1.43 0.72 0.05", "C 0.95 1.38 0.04", "C -0.44 1.71 0.04", "C 1.84 2.52 0.03", "C -0.92 3.08 0.02", "C 3.74 -1.10 0.05", "C 3.26 2.38 0.04", "C 3.26 -2.38 0.04", "C -2.31 -3.41 0.02", "C 2.89 0.00 0.06", "C 1.50 0.00 0.05", "C 3.74 1.10 0.05", "C 1.84 -2.52 0.03", "C -0.44 -1.71 0.04", "C 0.95 -1.38 0.04", "C -0.92 -3.08 0.02", "C 0.00 -4.16 0.01", "C 1.38 -3.87 0.01", "C -1.43 -0.72 0.05", "C -3.64 0.00 0.06", "C -2.78 -1.10 0.05", "C -3.27 -2.38 0.04"], "landing_from_above": ["Mo -1.83 -0.22 2.38", "C -3.27 2.38 0.05", "C -2.79 1.11 0.10", "C -1.43 0.73 0.14", "C 0.95 1.39 0.05", "C -0.44 1.73 0.07", "C 1.84 2.52 0.03", "C -0.92 3.09 0.03", "C 3.74 -1.11 0.04", "C 3.26 2.38 0.03", "C 3.26 -2.38 0.03", "C -2.31 -3.41 0.06", "C 2.89 0.00 0.05", "C 1.50 0.00 0.06", "C 3.74 1.11 0.04", "C 1.85 -2.53 0.03", "C -0.43 -1.73 0.10", "C 0.95 -1.39 0.06", "C -0.91 -3.09 0.06", "C 0.00 -4.16 0.02", "C 1.39 -3.87 0.01", "C -1.42 -0.72 0.19", "C -3.64 0.00 0.12", "C -2.80 -1.11 0.16", "C -3.28 -2.38 0.10"], "top_of_the_path": ["Mo -0.03 -0.19 -1.49", "C -3.24 2.40 -0.38", "C -2.78 1.15 -0.83", "C -1.43 1.05 -1.05", "C 1.08 1.74 -0.88", "C -0.42 2.01 -0.79", "C 1.94 2.74 -0.40", "C -0.88 3.25 -0.31", "C 3.72 -1.08 -0.97", "C 3.34 2.47 -0.33", "C 3.20 -2.41 -0.91", "C -2.41 -3.53 -0.39", "C 3.00 0.17 -1.05", "C 1.73 0.53 -1.34", "C 3.83 1.20 -0.59", "C 1.79 -2.80 -1.10", "C -0.64 -2.34 -1.53", "C 0.76 -2.04 -1.72", "C -1.03 -3.38 -0.66", "C -0.05 -4.33 -0.34", "C 1.35 -4.04 -0.53", "C -1.61 -1.37 -1.93", "C -3.58 -0.03 -0.94", "C -2.85 -1.27 -1.25", "C -3.32 -2.45 -0.63"]}, "run_times": ["relaxation with r²SCAN+rVV10 in our DFT code (2 atoms): 4 s on 8 vCPUs (AMD EPYC).", "starting structures, relaxed by the learned potential PET-MAD-S 1.6 (96 atoms): 95 s on 4 vCPUs (AMD EPYC).", "relaxation with r²SCAN+rVV10 in our DFT code (96 atoms): 37 s on 16 vCPUs (AMD EPYC).", "r²SCAN+rVV10 relaxations in our DFT code, with searches for lower electronic states, 11 runs (96 to 97 atoms): 43 to 1,505 s each on 16 vCPUs (AMD EPYC, Intel Xeon).", "a search for resting places and paths, by the learned potential PET-MAD-S 1.6 (97 atoms): 2,595 s on 8 vCPUs (Intel Xeon).", "r²SCAN+rVV10 climbing elastic band in our DFT code, with a search for lower electronic states at its top (97 atoms): 2,291 s on 16 vCPUs (AMD EPYC).", "single points in our DFT code, with searches for lower electronic states, by r²SCAN+rVV10, rev-vdW-DF2, RPBE, 5 runs (1 to 97 atoms): 29 to 727 s each on 16 vCPUs (AMD EPYC).", "HSE06+rVV10 single point in our DFT code, started from r²SCAN+rVV10's, with searches for lower electronic states, 2 runs (97 atoms): 925 to 965 s each on 16 vCPUs (AMD EPYC).", "single points in our DFT code, with searches for lower electronic states, by r²SCAN+rVV10 (96 atoms): 307 s on 16 vCPUs (Intel Xeon).", "HSE06+rVV10 single point in our DFT code, started from r²SCAN+rVV10's, with searches for lower electronic states, 2 runs (1 to 96 atoms): 16 to 23 s each on one H200.", "r²SCAN+rVV10 relaxation of the solid metal in our DFT code (1 atoms): 9 s on 8 vCPUs (AMD EPYC)."]}